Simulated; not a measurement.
{"formula": "Nd5Ge3C", "space_group": "P6_3/mcm", "property": "Raman spectrum", "method": {"name": "harmonic modes at Γ, from force constants by perturbation theory in r²SCAN", "program": "Our DFT code, with our own scripts for the modes and their symmetries", "known_error": "In our tests on 8 metals, half of 23 measured Raman lines were met within 2.1%, but three were 13 to 15% off."}, "notes": ["The lines' areas aren't calculated.", "A negative frequency is an imaginary one.", "The k-points can move a metal's low modes far: in our tests a denser mesh raised one by half in one metal, and made a large imaginary one real in another.", "Our tests of these vibrations against measurement had no crystal with a partly filled 4f shell in the core.", "The remaining notes are on the crystal's structure and ground state.", "Nd is calculated as trivalent, with its 4f electrons held in the core, so their moment and levels are left out. Its PAW file is pslibrary's, regenerated with an added f projector that was set by agreement with VASP."], "caution": "Some of these results are doubtful; see the notes after them.", "structure": {"cell": {"a": 8.811, "c": 6.826}, "sites": [["Nd", "4d", "1/3", "2/3", 0], ["Nd", "6g", 0.2217, 0, 0.25], ["Ge", "6g", 0.5878, 0, 0.25], ["C", "2b", 0, 0, 0]], "relaxed_in": "r²SCAN", "starting_structure": "a calculated one from the Materials Project"}, "values": {"lines_allowed_by_symmetry": 10, "strongest_line_cm-1": null, "strongest_line_percent_of_area": null, "strongest_line_efficiency_1e-9_per_cm_per_sr": null, "total_efficiency_1e-9_per_cm_per_sr": null, "lines": [{"frequency_cm-1": -34, "symmetry": "E1g", "kinetic_energy_and_motion": "Nd 68%, Ge 32%"}, {"frequency_cm-1": 60, "symmetry": "E2g", "kinetic_energy_and_motion": "Nd 79%, Ge 21%"}, {"frequency_cm-1": 80, "symmetry": "E1g", "kinetic_energy_and_motion": "Nd 100%"}, {"frequency_cm-1": 91, "symmetry": "E2g", "kinetic_energy_and_motion": "Nd 89%"}, {"frequency_cm-1": 104, "symmetry": "E2g", "kinetic_energy_and_motion": "Nd 99%"}, {"frequency_cm-1": 109, "symmetry": "E1g", "kinetic_energy_and_motion": "Ge 68%, Nd 32%"}, {"frequency_cm-1": 125, "symmetry": "A1g", "kinetic_energy_and_motion": "Ge 92%"}, {"frequency_cm-1": 134, "symmetry": "E2g", "kinetic_energy_and_motion": "Ge 75%, Nd 25%"}, {"frequency_cm-1": 147, "symmetry": "E2g", "kinetic_energy_and_motion": "Ge 91%"}, {"frequency_cm-1": 175, "symmetry": "A1g", "kinetic_energy_and_motion": "Nd 92%"}], "optical_modes_by_where_symmetry_allows_them": {"Raman": "2A1g + 3E1g + 5E2g", "infrared": "3A2u + 5E1u", "neither Raman nor infrared": "3A2g + B1g + 4B1u + 2B2g + 2B2u + 4E2u"}}, "ground_state": {"method": "r²SCAN", "program": "our DFT code", "energy_above_hull_meV_per_atom": 86, "magnetic_order_without_4f_moments": "none"}, "notes_on_the_results": {"notes": ["In r²SCAN the crystal has no gap, so any laser would be in resonance.", "The lowest frequency is too near zero to tell whether the crystal would distort, since for such a vibration a real one under 43 cm⁻¹ can't be told from an imaginary one.", "Its harmonic spectrum, by frozen waves, has a mode of 43i cm⁻¹ at A, so the crystal may distort at 0 K, and all of this is for the undistorted structure."]}, "run_times": {"this_property": ["Our DFT code, r²SCAN DFPT Γ-point phonons with their ground state (18 atoms, 288 k-points): 38 min on 16 vCPUs (Intel Xeon)."]}}